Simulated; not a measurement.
{"formula": "Rb3Bi3US8", "space_group": "R-3m", "property": "electric field gradients and quadrupole couplings", "method": {"name": "r²SCAN+rVV10", "program": "dft", "known_error": "In our tests on 74 crystals, none a known magnet or with a U, 83 quadrupole couplings lay typically 10% from the measured ones, but small ones can be far off, and in four salts with nearly degenerate d orbitals Fe's Mössbauer splittings were mostly 1.6 to 3 times too large."}, "notes": ["The gradients are for atoms at rest. Vzz is the tensor's principal value of largest size. A coupling is the size of eQVzz/h, for the isotope's tabulated quadrupole moment Q (Stone, IAEA, INDC(NDS)-0833, 2021, and for Bi arXiv:2503.19488). A site's number counts its element's sites in the structure's order. The gradients are calculated with harder PAW data than usual, which can change the gradients at elements other than Bi by about a tenth.", "Spin–orbit coupling is left out, which can move the gradients at and beside Bi and U. In our tests it moved some heavy elements' by next to nothing, and Bi's in Bi₂Se₃ by over half.", "The remaining notes are on the crystal's structure and ground state.", "A partly filled 5f shell has several states in r²SCAN, and a calculation can end in one that is up to 0.1 eV per atom above the lowest, with another gap and another ranking of the magnetic orders.", "The ground state's moments on uranium are the spins alone, without the orbital moments that spin–orbit coupling brings. The real moments on uranium, and their order, may be quite different, or they may vanish.", "r²SCAN puts the filled 5f levels of uranium too high and the empty ones too low, so the real gap may be much wider than r²SCAN's.", "The ground state's band edges weren't searched for again with spin–orbit coupling, so its gap with that may be too wide. The ground state's two gaps alone don't show whether spin–orbit coupling has inverted the bands.", "With spin–orbit coupling a gap in r²SCAN+rVV10 is usually too narrow, unless the bands are inverted, so it needn't be nearer the real one than the gap without.", "r²SCAN+rVV10 can choose the wrong magnetic order, or give one to a crystal that really has none."], "caution": "Some of these results are doubtful; see the notes after them.", "structure": {"cell": {"a": 8.178, "c": 23.296}, "sites": [["Rb", "9d", 0.5, 0, 0.5], ["Bi", "9e", 0.5, 0, 0], ["U", "3a", 0, 0, 0], ["S", "6c", 0, 0, 0.2659], ["S", "18h", 0.1609, 0.8391, 0.0645]], "relaxed_in": "r²SCAN+rVV10", "starting_structure": "a calculated one from the Alexandria database"}, "values": {"sites": {"Rb": {"Vzz_1e21_V_per_m2": -5.46, "asymmetry": 0.39, "isotope": "87Rb", "quadrupole_coupling_size_MHz": 17.6, "highest_NQR_line_MHz": 9.04}, "Bi": {"Vzz_1e21_V_per_m2": 7.22, "asymmetry": 0.85, "isotope": "209Bi", "quadrupole_coupling_size_MHz": 73.7, "highest_NQR_line_MHz": 11.5}, "U": {"Vzz_1e21_V_per_m2": null}, "S1": {"Vzz_1e21_V_per_m2": -0.95, "asymmetry": 0.23, "isotope": "33S", "quadrupole_coupling_size_MHz": 1.59, "highest_NQR_line_MHz": 0.804}, "S2": {"Vzz_1e21_V_per_m2": -6.38, "asymmetry": 0.09, "isotope": "33S", "quadrupole_coupling_size_MHz": 10.7, "highest_NQR_line_MHz": 5.36}}}, "ground_state": {"method": "r²SCAN+rVV10", "program": "dft", "energy_above_hull_meV_per_atom": 3, "magnetic_order": "antiferromagnetic"}, "notes_on_the_results": {"notes": ["In 10²¹ V/m², Vzz comes out as +11.0 (asymmetry 0.93) at U. That isn't given as a value, since the f shell may be partly filled, and this calculation can't be relied on for which of its orbitals are filled.", "By Löwdin's projections, Bi's p orbital along the axis of Vzz holds 0.68 electrons, and the two across it 0.71 each on average. These counts move charge from anions to cations, so they compare only between sites with like neighbours, and to about 0.03 electron. In our tests an imbalance of under 0.2 electron followed the gradient poorly.", "The gradients are those of the magnetic state, whose order, uneven filling of the orbitals or slight distortion can give a site a gradient or an asymmetry that the structure's symmetry forbids. Where it makes a site's atoms differ, the largest is given. Vzz runs from +6.39 to +7.22 at Bi and from −6.38 to −6.01 at S2. An NQR line leaves out the hyperfine field of that order, which would split it.", "Where the asymmetry is near 1, Vzz's sign and axis say little.", "The remaining notes are on the crystal's structure and ground state.", "In its magnetic order, a distortion strains the crystal by up to 0.2%, which is averaged out in the structure that is given."]}, "run_times": {"this_property": ["r²SCAN+rVV10 single point with electric field gradients (30 atoms, 48 k-points, spin-polarised, 800 eV cutoff): 29 min on 16 vCPUs (AMD EPYC).", "r²SCAN+rVV10 single point (30 atoms, 48 k-points, spin-polarised): 2.5 min on 16 vCPUs (AMD EPYC).", "Together these used 8.4 vCPU-hours."]}}